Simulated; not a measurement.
{"material": "amorphous Al₆₀Hf₂₆Ti₁₄ oxide", "family": "amorphous high-κ oxides", "design": {"base": "Al", "second": "Ti", "second_percent": 14, "third": "Hf", "third_percent": 26, "fourth": null, "fourth_percent": 0, "nitrogen": 0}, "nominal_atomic_percent": {"Al": 22.22, "Hf": 9.63, "O": 62.96, "Ti": 5.19}, "method": "One cell of this glass, which learned potentials quenched from the melt and DFT then relaxed. One cell's values scatter about the glass's. Springs kept the hot anions from pairing. So fast a quench leaves more disorder than a real glass has, and the composition may really crystallise or unmix. VASP then calculated the cells in r²SCAN+rVV10 at one k-point, without spin. A cell counts as relaxed if no force is over 0.15 eV/Å. A learned potential proposes how the ions follow a strain or a field, and directions in which it slides are pinned. That can leave one cell's modulus a fifth too high. The moduli are Voigt's averages, an upper bound. Neighbours are counted within 1.32 times the cation's usual distance to its three nearest anions, and their means are over the cations. The mean bond length averages each kind of bond's median. The formation energy is from the elements' crystals and molecules, whose runs had their own cutoff and k-meshes, with no correction. The electrons' responses are plain r²SCAN's. The spectrum is of independent electrons on a finer mesh, with the empty bands raised by HSE06's shift. Tauc's line is fitted where α is 30,000 to 200,000 per cm, and no gap is given where it ends well below the cells' lowest transitions. The index is at 633 nm, from ε∞ in a finite field, with that spectrum's dispersion.", "check_against_measurements": {"summary": "Against measurements on dense films and bulk glasses of oxides and oxynitrides, this method's mean error, and its root-mean-square error in a change, were: density 1% low and 5% (45 cases); Young's modulus 18% low and 21% (29 cases); index 1% high and 3% (34 cases); dielectric constant κ 3% low and 37% (76 cases); Tauc gap 13% low and 23% (31 cases, and 1 with no value). Over amorphous materials of all sorts, they were 1% high and 2% for 50 bond lengths, and 1% high and 13% for 53 coordination numbers. No formation energy or thermal conductivity was compared.", "properties": {"density": {"bar": "met", "least_change_taken_as_resolved": "12%"}, "Young's modulus": {"bar": "missed, with an error in a change of 21% (23% among films), against a bar of 11% and 64% for predicting no change", "least_change_taken_as_resolved": "26%"}, "refractive index": {"bar": "missed, with an error in a change of 4.1% among films, against a bar of 3.5% and 19% for predicting no change", "least_change_taken_as_resolved": "7%"}, "dielectric constant κ": {"bar": "missed, with an error in a change of 37% (45% among films), against a bar of 15% and 90% for predicting no change", "least_change_taken_as_resolved": "57%"}, "Tauc gap": {"bar": "missed, with an error in a change of 23%, against a bar of 9% and 39% for predicting no change", "least_change_taken_as_resolved": "26%"}, "mean bond length": {"bar": "missed, with an error in a change of 2.7% among films, against a bar of 2% and 22% for predicting no change", "least_change_taken_as_resolved": "4%"}, "mean coordination number": {"bar": "missed, with an error in a change of 13% (15% among films), against a bar of 10% and 69% for predicting no change", "least_change_taken_as_resolved": "17%"}}}, "atoms_in_the_cell": {"Al": 22, "Hf": 9, "O": 61, "Ti": 5}, "density_g_per_cm3": 5.215, "youngs_modulus_gpa": 149.974, "mean_coordination": 5.194, "mean_bond_length_angstrom": 1.912, "formation_energy_ev_per_atom": -3.397, "bulk_modulus_gpa": 116.157, "shear_modulus_gpa": 58.364, "failures": [], "structure_from_the_learned_potential": {"cubic_cell_side_angstrom": 10.274, "positions_angstrom": {"Al": [[7.108, 5.935, 5.128], [9.818, 2.753, 5.998], [4.264, 1.098, 3.272], [7.11, 2.698, 5.734], [9.149, 3.95, 1.031], [3.225, 8.204, 3.831], [1.997, 2.905, 1.627], [2.031, 9.643, 10.177], [5.762, 4.845, 7.569], [6.536, 4.146, 2.148], [5.737, 8.606, 8.777], [4.35, 4.182, 10.217], [8.149, 6.637, 7.972], [5.076, 7.763, 6.264], [6.07, 7.857, 3.224], [0.492, 6.019, 9.217], [8.832, 3.782, 8.426], [3.62, 5.618, 2.602], [10.117, 10.133, 7.114], [8.731, 6.259, 2.56], [4.996, 3.998, 4.703], [2.821, 8.85, 7.238]], "Hf": [[3.238, 6.898, 9.657], [9.946, 1.108, 10.216], [0.89, 7.913, 1.984], [1.404, 0.723, 4.246], [2.019, 4.394, 6.748], [4.43, 1.574, 6.397], [7.948, 8.861, 0.419], [10.163, 7.46, 5.835], [6.55, 1.7, 0.257]], "O": [[2.789, 8.473, 1.166], [9.872, 6.967, 8.021], [9.917, 4.849, 2.574], [1.11, 8.97, 6.585], [8.437, 2.628, 9.808], [1.15, 5.961, 5.668], [7.31, 6.63, 3.542], [2.13, 8.493, 8.873], [9.141, 7.598, 1.448], [3.766, 5.578, 0.856], [4.526, 7.058, 3.224], [6.889, 4.252, 4.701], [3.593, 0.244, 0.071], [5.124, 2.245, 4.358], [5.359, 1.04, 1.762], [2.022, 5.629, 8.384], [7.789, 5.173, 1.473], [0.171, 3.733, 7.447], [6.254, 8.889, 7.121], [5.724, 6.094, 6.251], [4.282, 9.543, 3.06], [9.988, 7.013, 3.792], [3.454, 4.546, 5.341], [2.277, 4.295, 2.681], [7.451, 5.015, 8.151], [2.184, 6.668, 3.182], [8.545, 2.281, 4.69], [7.456, 10.218, 3.864], [5.561, 3.405, 6.557], [2.573, 1.592, 2.688], [0.389, 1.173, 6.056], [6.288, 10.005, 9.815], [7.703, 2.744, 2.081], [5.809, 3.584, 0.634], [3.284, 0.777, 4.979], [6.519, 8.622, 1.743], [9.309, 0.033, 8.653], [4.868, 7.999, 10.226], [8.323, 6.602, 6.16], [4.261, 7.735, 7.889], [5.03, 4.547, 3.002], [3.007, 3.027, 0.15], [4.573, 5.131, 8.771], [7.345, 7.694, 9.117], [0.807, 3.559, 4.926], [6.45, 1.029, 6.192], [5.107, 2.042, 9.007], [10.119, 0.936, 3.047], [0.328, 2.772, 1.029], [1.486, 0.949, 9.318], [1.612, 9.112, 3.654], [8.934, 9.259, 6.074], [6.085, 8.362, 4.88], [8.269, 0.49, 1.055], [0.466, 9.617, 0.804], [1.236, 6.681, 0.381], [3.657, 0.148, 7.599], [2.994, 2.684, 7.437], [9.61, 4.826, 9.746], [3.481, 8.221, 5.604], [8.299, 2.821, 7.018]], "Ti": [[7.185, 9.7, 5.653], [4.675, 9.452, 1.153], [3.308, 1.648, 9.064], [1.004, 5.106, 3.819], [8.391, 1.296, 3.141]]}}, "structure_relaxed_by_dft": {"cubic_cell_side_angstrom": 10.283, "positions_angstrom": {"Al": [[7.114, 5.934, 5.135], [9.821, 2.75, 5.996], [4.252, 1.102, 3.273], [7.115, 2.692, 5.74], [9.167, 3.96, 1.026], [3.222, 8.217, 3.835], [2.004, 2.916, 1.629], [2.039, 9.662, 10.202], [5.768, 4.847, 7.574], [6.545, 4.152, 2.14], [5.748, 8.613, 8.785], [4.358, 4.196, 10.227], [8.164, 6.64, 7.976], [5.078, 7.77, 6.272], [6.086, 7.863, 3.229], [0.498, 6.027, 9.224], [8.84, 3.781, 8.432], [3.629, 5.633, 2.605], [10.115, 10.133, 7.122], [8.743, 6.265, 2.567], [5.0, 3.998, 4.703], [2.823, 8.865, 7.249]], "Hf": [[3.24, 6.907, 9.66], [9.958, 1.112, 10.252], [0.885, 7.922, 1.986], [1.398, 0.727, 4.249], [2.016, 4.394, 6.757], [4.426, 1.584, 6.395], [7.953, 8.865, 0.421], [10.178, 7.468, 5.835], [6.55, 1.696, 0.265]], "O": [[2.792, 8.488, 1.174], [9.888, 6.973, 8.023], [9.938, 4.864, 2.575], [1.112, 8.98, 6.594], [8.446, 2.632, 9.826], [1.148, 5.958, 5.662], [7.317, 6.63, 3.549], [2.14, 8.516, 8.889], [9.146, 7.607, 1.451], [3.771, 5.594, 0.856], [4.532, 7.082, 3.209], [6.899, 4.25, 4.717], [3.617, 0.234, 0.054], [5.116, 2.247, 4.36], [5.36, 1.033, 1.768], [2.024, 5.64, 8.381], [7.808, 5.175, 1.476], [0.17, 3.736, 7.447], [6.263, 8.891, 7.126], [5.732, 6.098, 6.258], [4.262, 9.564, 3.066], [9.993, 7.026, 3.795], [3.453, 4.53, 5.341], [2.292, 4.305, 2.685], [7.458, 5.017, 8.152], [2.191, 6.679, 3.189], [8.547, 2.273, 4.69], [7.479, 10.195, 3.861], [5.565, 3.403, 6.565], [2.563, 1.596, 2.683], [0.374, 1.164, 6.055], [6.303, 10.012, 9.82], [7.696, 2.74, 2.086], [5.812, 3.586, 0.636], [3.272, 0.781, 4.976], [6.517, 8.635, 1.748], [9.335, 0.043, 8.672], [4.876, 8.009, 10.23], [8.34, 6.599, 6.159], [4.264, 7.746, 7.899], [5.046, 4.563, 3.006], [3.025, 3.035, 0.162], [4.575, 5.136, 8.774], [7.354, 7.698, 9.121], [0.802, 3.551, 4.924], [6.444, 1.024, 6.185], [5.115, 2.054, 9.021], [10.123, 0.928, 3.037], [0.332, 2.784, 1.042], [1.503, 0.968, 9.37], [1.607, 9.121, 3.658], [8.932, 9.256, 6.091], [6.078, 8.373, 4.883], [8.273, 0.48, 1.06], [0.473, 9.629, 0.82], [1.241, 6.695, 0.376], [3.659, 0.158, 7.594], [2.997, 2.69, 7.452], [9.626, 4.83, 9.748], [3.482, 8.232, 5.612], [8.305, 2.815, 7.024]], "Ti": [[7.185, 9.707, 5.654], [4.673, 9.447, 1.164], [3.317, 1.657, 9.077], [1.017, 5.111, 3.83], [8.392, 1.282, 3.136]]}}, "run_times": ["melt and quench on the learned potential PET-MAD-S 1.6 (with VASP's single points, to correct its pressure), 6 runs (97 to 100 atoms): 3,604 to 5,855 s each on 4 vCPUs (AMD EPYC, Intel Xeon).", "r²SCAN+rVV10 relaxation in VASP, 6 runs (97 to 100 atoms): 170 to 508 s each on 16 vCPUs (AMD EPYC, Intel Xeon).", "r²SCAN response to a field in VASP, 4 runs (97 to 100 atoms): 574 to 1,824 s each on 16 vCPUs (AMD EPYC).", "r²SCAN+rVV10 force constants in VASP, 4 runs (97 to 100 atoms): 441 to 916 s each on 16 vCPUs (AMD EPYC).", "r²SCAN+rVV10 elastic constants in VASP, 6 runs (97 to 100 atoms): 634 to 1,099 s each on 16 vCPUs (AMD EPYC).", "HSE06 levels in VASP, 4 runs (97 to 100 atoms): 138 to 245 s each on 16 vCPUs (AMD EPYC, Intel Xeon).", "r²SCAN optical spectrum in VASP, 4 runs (97 to 100 atoms): 327 to 1,031 s each on 16 vCPUs (AMD EPYC)."]}